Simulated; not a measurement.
{"material": "P2₁ HfZrO₄(001) on Fm-3m ZrN(100)", "what": "A dielectric film's permittivity, and the inverse capacitance of its ideal interface, calculated in r²SCAN+rVV10", "check_against_measurements": "The interface capacitance from this method failed its check against measurements, so it is only an ideal, abrupt interface's and shouldn't be taken for a real device's. On six measured capacitors it did worse than guessing, being about 60 m²/F too low for two of amorphous Al₂O₃, for which sapphire stood in, and from 7 too low to 9 too high for the others. The permittivities were far better than guessing, but also missed the bars that were set beforehand: the static one through a few crystals with soft modes, and the electronic one narrowly.", "cell": {"method": "Both lattices are from r²SCAN+rVV10 in VASP, and the electrode is strained to fit the film. This is the pair's smallest fit, whose faces needn't be those that would grow. The learned potential PET-MAD, with D3's dispersion, relaxed 32 placings and chose the endings and how the two lie. r²SCAN+rVV10 in our DFT code then relaxed the stack to 0.01 eV/Å, within any symmetry that it nearly had, and with the electrode's last 3 Å held where that potential left it. The DFT runs have no spin. It wasn't searched for unstable modes, and nothing tests whether the two would react.", "film": {"bulk_lattice_lengths_A": [5.039, 5.06, 5.247], "atoms": 120, "thickness_between_outer_atoms_A": 25.6, "plane_at_the_interface_before_relaxing": "2 O"}, "electrode": {"bulk_lattice_lengths_A": [4.58, 4.58, 4.58], "atoms": 50, "thickness_between_outer_atoms_A": 9.5, "plane_at_the_interface_before_relaxing": "5 Zr and 5 N", "strain_in_the_plane": "−1.2% and −1.6%"}, "shortest_distance_across": "2.13 Å, from the electrode's Zr to the film's O"}, "warnings": ["The film is one ordered cell that stands in for an alloy, and its face is named on that cell's axes."], "definitions": "The permittivity is along the film's normal. For a film of thickness t, 1/C per area is t/(ε ε₀) plus this one interface's inverse capacitance, and a capacitor's other interface adds its own. t counts from where the film would begin if all its atoms had the density of its middle, and each Å by which that plane is moved into the film adds 11.29/ε m²/F. A negative value only means that the film acts thinner than t. The added oxide thickness is the same quantity in Å of SiO₂. The electrode's imperfect screening is included. A small part of that, the Fermi level's rise within its bands, was worked out from its levels outside the program. Here t counts from 1.31 Å above the electrode's highest atom. Our DFT code's own output counts t from the input's dielectric_boundary, midway between the two sides, and lacks that small part, so it prints another value.", "with_relaxed_ions": {"method": "r²SCAN+rVV10, on 4×4 k-points with 0.15 eV of Gaussian smearing. A charged sheet over the film draws in 3×10¹² electrons per cm², and the values come from a straight line through the potential's change in the film. The ions relax in its field, at 0 K, with the film free along its normal and in shear but clamped in its plane. Constant forces cancel those that the first relaxation left.", "program": "Our DFT code (PAW, 500 eV)", "known_error": "The permittivity was a median of 4% from measurements at room temperature, on 39 crystals, but four of the five measured above 30 came out 18 to 110% too high. The inverse capacitance failed its check, and in trials on about 40 stacks a thicker film, a tighter relaxation or an electrode's finer k-mesh moved it by up to 0.8 m²/F, but for one that then fell into another structure.", "warnings": ["Some of these results are doubtful; see the notes after them."], "errors_from_the_lines_bend_and_any_leak_alone": {"permittivity": 0.2, "inverse_capacitance_m2_per_F": 0.08}, "static_permittivity": 19.9, "inverse_interface_capacitance_m2_per_F": -0.1, "added_oxide_thickness_A": 0.0, "notes_on_the_results": {"warnings": ["The gate stack's results may be far off because 0.2% of the carriers leaked into the film. Try fewer carriers or a smaller smearing width. If the film atoms closest to the channel are conducting, move dielectric_boundary past them.", "The gate stack's results may be inaccurate because the permittivity varies by 1.0% near the middle of the film. Use a thicker film of one material."]}}, "with_frozen_ions": {"method": "r²SCAN+rVV10, on 4×4 k-points with 0.15 eV of Gaussian smearing. A charged sheet over the film draws in 3×10¹² electrons per cm², and the values come from a straight line through the potential's change in the film. The ions are frozen.", "program": "Our DFT code (PAW, 500 eV)", "known_error": "The permittivity was 5% too high on average, against 36 measured crystals. This inverse capacitance wasn't compared with measurements. A k-mesh twice as fine moved it by up to 0.3 m²/F on ten electrodes. VASP repeated it within 0.5 on five of the six stacks that had a value in both codes.", "warnings": ["Some of these results are doubtful; see the notes after them."], "errors_from_the_lines_bend_and_any_leak_alone": {"permittivity": 0.02, "inverse_capacitance_m2_per_F": 0.2}, "electronic_permittivity": 4.79, "inverse_interface_capacitance_m2_per_F": -1.4, "added_oxide_thickness_A": -0.5, "notes_on_the_results": {"warnings": ["The gate stack's results may be far off because 0.5% of the carriers leaked into the film. Try fewer carriers or a smaller smearing width. If the film atoms closest to the channel are conducting, move dielectric_boundary past them."]}}, "bulk_crystal": {"method": "The dielectric response of the film's bulk crystal in r²SCAN+rVV10, along the film's normal, at 0 K and in a fixed cell", "program": "our DFT code", "known_error": "Against measurements, the electronic value was 5% too high on average (41 crystals). The static one was a median of 5% off (43), but up to 60% too high where a mode is soft, and over three times too high in rutile.", "pressure_at_this_lattice_GPa": 0.3, "static_permittivity": 19.9, "electronic_permittivity": 4.82}, "structure": {"about": "As relaxed above. The first 120 atoms are the film's.", "cell_in_the_plane_A": [[5.039, 5.06], [-5.039, 5.06]], "symbols": "O O Hf Hf O O O O Zr Zr O O O O Hf Hf O O O O Zr Zr O O O O Hf Hf O O O O Zr Zr O O O O Hf Hf O O O O Zr Zr O O O O Hf Hf O O O O Zr Zr O O O O Hf Hf O O O O Zr Zr O O O O Hf Hf O O O O Zr Zr O O O O Hf Hf O O O O Zr Zr O O O O Hf Hf O O O O Zr Zr O O O O Hf Hf O O O O Zr Zr O O Zr N Zr N Zr N Zr N Zr N Zr N Zr N Zr N Zr N Zr N Zr N Zr N Zr N Zr N Zr N Zr N Zr N Zr N Zr N Zr N Zr N Zr N Zr N Zr N Zr N", "positions_A": "0.03 6.29 42.90; 2.51 3.92 42.71; 1.23 2.52 41.98; 3.83 5.12 41.80; -2.32 6.65 41.10; 0.13 3.80 40.88; 0.11 1.28 40.32; 2.80 4.23 39.99; -1.19 7.60 39.36; 1.22 5.09 39.09; -2.83 6.83 38.47; -0.13 8.88 38.08; -0.16 6.35 37.73; 2.24 4.31 37.31; 1.19 2.55 36.74; 3.88 5.09 36.42; -2.18 6.86 35.86; 0.20 3.82 35.41; 0.20 1.29 35.15; 2.89 4.37 34.66; -1.16 7.61 34.11; 1.20 5.08 33.79; -2.87 6.91 33.24; -0.17 8.88 32.73; -0.18 6.35 32.52; 2.20 4.36 32.02; 1.19 2.55 31.49; 3.89 5.09 31.15; -2.16 6.90 30.62; 0.22 3.82 30.12; 0.21 1.29 29.92; 2.91 4.39 29.39; -1.16 7.61 28.86; 1.20 5.08 28.53; -2.87 6.92 27.99; -0.17 8.88 27.46; -0.19 6.35 27.27; 2.20 4.37 26.76; 1.19 2.56 26.23; 3.90 5.08 25.90; -2.16 6.91 25.37; 0.21 3.82 24.88; 0.21 1.28 24.65; 2.92 4.39 24.15; -1.17 7.62 23.60; 1.25 5.10 23.29; -2.88 6.89 22.72; -0.17 8.89 22.20; -0.17 6.37 22.09; 2.19 4.38 21.51; 1.11 2.57 20.96; 3.84 5.17 20.52; -2.22 6.77 20.16; -0.17 3.70 19.75; 0.33 1.29 19.43; 2.71 4.27 18.92; -1.47 7.59 18.47; 1.79 6.13 17.97; -3.12 6.72 17.47; 0.25 7.74 17.36; 0.03 1.24 42.90; -2.53 3.92 42.71; 1.23 7.57 41.98; -1.21 5.11 41.80; 2.72 6.65 41.10; 0.13 8.86 40.88; 0.11 6.34 40.32; -2.23 4.23 39.99; -1.19 2.54 39.36; -3.82 5.09 39.09; 2.21 6.83 38.47; -0.13 3.82 38.08; -0.16 1.29 37.73; -2.80 4.31 37.31; 1.19 7.61 36.74; -1.16 5.09 36.42; 2.86 6.86 35.86; 0.20 8.88 35.41; 0.20 6.36 35.15; -2.15 4.37 34.66; -1.16 2.55 34.11; -3.84 5.08 33.79; 2.17 6.91 33.24; -0.17 3.82 32.73; -0.18 1.29 32.52; -2.84 4.36 32.02; 1.19 7.61 31.49; -1.15 5.09 31.15; 2.88 6.90 30.62; 0.22 8.88 30.11; 0.21 6.35 29.92; -2.13 4.39 29.39; -1.16 2.55 28.85; -3.84 5.08 28.53; 2.17 6.93 27.99; -0.17 3.83 27.47; -0.18 1.29 27.27; -2.84 4.37 26.75; 1.18 7.61 26.23; -1.15 5.09 25.89; 2.87 6.89 25.35; 0.22 8.88 24.85; 0.21 6.36 24.67; -2.15 4.40 24.11; -1.16 2.55 23.61; -3.86 5.08 23.23; 2.19 6.93 22.67; -0.14 3.85 22.30; -0.25 1.32 22.00; -2.83 4.32 21.37; 1.13 7.62 20.94; -1.08 5.13 20.79; 2.66 6.78 19.83; 0.10 8.89 19.58; 0.15 6.33 19.46; -2.21 3.65 17.64; -0.27 2.81 17.88; -4.06 4.79 17.76; 3.97 5.94 17.40; 0.68 4.61 17.34; 0.91 4.68 6.21; -0.10 2.66 6.00; -0.10 2.66 8.41; -3.12 6.71 8.38; 0.91 4.68 10.68; -0.10 2.66 10.73; -0.11 2.66 13.05; 0.90 4.68 12.94; 0.89 4.67 15.22; -0.12 2.67 15.45; -2.11 3.67 6.21; 1.92 6.71 6.00; 1.92 6.71 8.41; 3.93 5.69 8.38; -2.12 3.67 10.68; 1.92 6.71 10.73; 1.92 6.71 13.05; -2.11 3.68 12.97; -2.13 3.69 15.31; 1.93 6.66 15.48; -3.12 6.71 6.21; -4.13 4.68 6.00; -4.13 4.68 8.41; -2.12 3.67 8.38; -3.13 6.70 10.68; -4.13 4.68 10.74; -4.12 4.68 13.09; -3.11 6.71 12.96; -3.08 6.75 15.27; -4.12 4.72 15.55; 3.93 5.70 6.21; 2.92 3.67 6.00; 2.93 3.67 8.41; -0.10 7.72 8.38; 3.94 5.70 10.69; 2.93 3.67 10.71; 2.93 3.67 13.01; 3.93 5.70 12.97; 3.90 5.68 15.28; 2.95 3.67 15.33; -0.10 7.72 6.21; -1.11 5.70 6.00; -1.10 5.69 8.41; 0.91 4.68 8.38; -0.09 7.72 10.68; -1.11 5.69 10.70; -1.11 5.69 12.99; -0.10 7.71 12.94; -0.09 7.69 15.23; -1.12 5.71 15.25"}, "run_times": ["structure search with the learned potential PET-MAD and D3 (170 atoms): 363 s on 16 vCPUs (AMD EPYC).", "r²SCAN+rVV10 relaxation of the stack in our DFT code (170 atoms): 761 s on 32 vCPUs (AMD EPYC).", "r²SCAN+rVV10 gating of the stack with frozen ions in our DFT code (170 atoms): 764 s on 32 vCPUs (AMD EPYC).", "r²SCAN+rVV10 gating of the stack with relaxed ions in our DFT code (170 atoms): 2,690 s on 60 vCPUs (Intel Xeon).", "r²SCAN+rVV10 dielectric response of the bulk crystal in our DFT code (12 atoms): 72 s on 16 vCPUs (AMD EPYC)."]}